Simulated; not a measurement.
{"formula": "Au5Zn3In", "space_group": "P6_3/mcm", "property": "Bader charges", "method": {"name": "r²SCAN, with Bader's analysis of the density", "program": "our DFT code", "known_error": "In our tests on over 100 crystals, our DFT code's and VASP's mean charges of an element differed by 0.01 e in the median, and by about 0.3 e at most, in perchlorates, where our DFT code's match a calculation with all the electrons."}, "notes": ["Sites are numbered by element in the order of the structure's list, and are given only where an element's atoms differ by 0.05 e or more.", "A Bader charge is not an oxidation state: in a salt it's usually smaller, and in an alloy it also counts how the atoms share the space.", "Our own script averages the atoms' charges, and gives any maximum of the density on a bond between two like atoms of a non-metal or metalloid to those atoms.", "Electrons between the atoms, as in an electride, count as an atom's unless the density has a maximum there.", "The values leave out spin–orbit coupling."], "values": {"mean_charges_e": {"Au": -0.5, "Zn": 0.62, "In": 0.65}, "charges_of_unlike_sites_e": {"Au1": -0.28, "Au2": -0.65}, "mean_basin_volumes_Å3": {"Au": 20.2, "Zn": 11.8, "In": 16.1}}, "structure": {"cell": {"a": 7.844, "c": 5.731}, "sites": [["Au", "4d", "1/3", "2/3", 0], ["Au", "6g", 0.3154, 0, 0.25], ["Zn", "6g", 0.642, 0, 0.25], ["In", "2b", 0, 0, 0]], "relaxed_in": "r²SCAN", "starting_structure": "a calculated one from the Alexandria database"}, "ground_state": {"method": "r²SCAN", "program": "our DFT code", "energy_above_hull_meV_per_atom": 85, "magnetic_order": "none"}, "run_times": {"this_property": ["Our DFT code, r²SCAN single point with Bader charges (18 atoms, 441 k-points): 35 s on 16 vCPUs (Intel Xeon)."]}}